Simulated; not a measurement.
{"material": "amorphous Y₂Hf₂O₇", "nominal_atomic_percent": {"Hf": 18.18, "O": 63.64, "Y": 18.18}, "how_its_cells_were_made": "The learned potential PET-MAD-S 1.6 cooled 6 melts of about 99 atoms (starting temperature 4300 to 4500 K) at 98 to 860 K/ps, with its pressure corrected to DFT's, to 45% of their starting temperature, and then to 300 K in a few ps. VASP, in r²SCAN+rVV10 without spin, then relaxed each glass's atoms and volume at 0 K. Springs kept the hot anions from pairing. So fast a quench leaves more disorder than a real glass has, and the composition may really crystallise or unmix.", "cells": 6, "density": {"method": "The volume that VASP's r²SCAN+rVV10 gave after the learned potential's quench.", "known_error": "It was 4% from the measured density (root mean square) in 45 oxide glasses and dense films.", "g_per_cm3": 7.3}, "thermal_conductivity": {"method": "Calculated by the harmonic theory of Allen and Feldman, in r²SCAN+rVV10 without spin, by our plane-wave PAW DFT code. That relaxed each cell's atoms again at its volume, to 0.003 eV/Å, and found its force constants by perturbation theory, at 500 eV and Γ. They were interpolated to 4×4×4 wavevectors, with the long-ranged forces of the Born charges. A mode's diffusivity sums its couplings to the others by the heat flux, and we gave that sum's delta function a Gaussian's standard deviation of 1.1 meV, which is four spacings of the lower half of the modes. The modes have Bose–Einstein statistics, and the structure is frozen at every temperature. Anharmonicity, the long free paths of sound waves, any electrons' heat and a film's interfaces are left out.", "known_error": "It usually reads low, and it failed its check on films. For about 55 bulk oxide glasses at room temperature, it gave a median 0.8 of the measured value, and 0.65 to 1.1 for eight in ten. About a quarter of those were measured as diffusivities, which we multiplied by our own heat capacities. For 19 oxide and nitride films the median was 0.8 too, but that range was 0.5 to 1.6, and it predicted the changes between one laboratory's films no better than assuming none. In–Zn and In–Ga–Zn oxides read 0.45 to 0.75, and no oxide of Hf or Zr could be checked. Other temperatures are nearly unchecked, and the cold values can be much lower still, as Si₃N₄'s was at 100 K.", "numerical_tests": "In tests on three to fourteen oxide cells each, other k-points, a higher cutoff or HSE06 moved the value at 300 K by under 2%. Twice the atoms moved Al₂O₃'s by 2%, and SiO₂'s by −1 ± 8%. VASP's force constants, with our own sum, agreed within 3% in two cells.", "cautions": ["Some of these results are doubtful; see the notes after them."], "at_300_k_w_per_m_k": 0.831, "its_standard_error_over_the_cells": 0.02, "by_cell_at_300_k_w_per_m_k": {"1": 0.817, "2": 0.82, "3": 0.844, "4": 0.766, "5": 0.854, "6": 0.888}, "thermal_diffusivity_at_300_k_mm2_per_s": 0.343, "by_temperature_w_per_m_k": {"100 K": 0.428, "150 K": 0.586, "200 K": 0.699, "250 K": 0.777, "300 K": 0.831, "400 K": 0.897, "500 K": 0.932, "600 K": 0.953}, "notes_on_the_results": {"cautions": ["In cell 6, some interpolated modes away from Γ are imaginary, and are left out."]}}, "minimum_thermal_conductivity": {"method": "Cahill and Pohl's formula, for comparison, with the speeds of sound from Voigt's averages of VASP's r²SCAN+rVV10 elastic constants. For those a learned potential proposed how the ions follow a strain.", "known_error": "For about 75 oxides and nitrides, the value at 300 K was a median 1.0 times the measured one, and 0.7 to 1.6 for eight in ten. Such cells' Young's moduli average about a fifth under the measured ones, so the speeds are probably a tenth low.", "longitudinal_and_transverse_speeds_km_per_s": [4.94, 2.61], "at_300_k_w_per_m_k": 0.9, "at_high_temperature_w_per_m_k": 1.0}, "thermodynamics": {"method": "Our harmonic sums over the same r²SCAN+rVV10 modes of our DFT code, at constant volume.", "known_error": "They weren't checked against measurements. They leave out anharmonicity, expansion, the glass transition and the configurational entropy.", "heat_capacity_j_per_g_k": {"100 K": 0.142, "150 K": 0.212, "200 K": 0.266, "250 K": 0.304, "300 K": 0.332, "400 K": 0.366, "500 K": 0.385, "600 K": 0.396}, "vibrational_entropy_at_300_k_j_per_k_and_mole_of_atoms": 21.1, "zero_point_energy_mev_per_atom": 63.2}, "vibrations": {"method": "Our sums over the same harmonic r²SCAN+rVV10 modes and Allen–Feldman diffusivities of our DFT code, with the cells pooled. A participation ratio is 1 where all atoms share a mode's energy equally.", "known_error": "They weren't checked against measurements. In four cells of various glasses, VASP's wavenumbers agreed within about 5 cm⁻¹ (root mean square). So small a cell describes the lowest band poorly, and overstates a localised mode's participation ratio.", "columns": ["per cent of the modes", "their mean diffusivity in mm²/s", "per cent of the conductivity at 300 K", "their mean participation ratio at Γ", "per cent of the infrared intensity at Γ, by the Born charges of every cell"], "by_wavenumber_per_cm": {"0 to 50": [1.9, 0.816, 5.6, 0.18, 0.2], "50 to 100": [7.9, 0.514, 15.0, 0.26, 1.0], "100 to 150": [10.8, 0.416, 16.3, 0.29, 1.9], "150 to 200": [9.6, 0.372, 12.6, 0.33, 3.8], "200 to 250": [8.7, 0.302, 8.9, 0.36, 7.0], "250 to 300": [8.2, 0.268, 7.1, 0.38, 14.2], "300 to 350": [7.2, 0.282, 6.2, 0.34, 19.1], "350 to 400": [7.5, 0.305, 6.5, 0.32, 16.8], "400 to 450": [7.5, 0.298, 5.9, 0.33, 13.1], "450 to 500": [7.6, 0.284, 5.3, 0.31, 7.6], "500 to 550": [6.4, 0.28, 4.0, 0.29, 6.3], "550 to 600": [5.4, 0.26, 2.9, 0.28, 3.7], "600 to 650": [4.0, 0.251, 1.9, 0.27, 2.4], "650 to 700": [3.2, 0.218, 1.1, 0.2, 1.2], "700 to 750": [2.7, 0.114, 0.5, 0.14, 1.1], "750 to 800": [1.2, 0.054, 0.1, 0.08, 0.6], "800 to 850": [0.2, 0.032, 0.0, 0.03, 0.1]}}, "dielectric_response": {"method": "Perturbation theory in r²SCAN+rVV10 by our DFT code, on a shifted 2×2×2 mesh, with the ions' part from the harmonic modes at Γ. One soft mode can dominate that part in a cell, so these are medians over every cell.", "known_error": "These weren't themselves checked against measurements. In 356 oxide cells both constants were a median 2% above those of a method in VASP, whose static constant erred by about 25% against measured oxides. That one was 1.6 to 1.8 times too high for five of nine films with much La or Zr, and only 0.4 to 0.6 of the four highest measured constants, those of Nb₂O₅, SrTa₂O₆, LaLuO₃ and a bismuth borate.", "electronic_dielectric_constant": 4.1, "static_dielectric_constant": 20.0, "mean_born_charges_e": {"Hf": 4.82, "O": -2.47, "Y": 3.81}}, "notes_on_the_results": {"remarks": ["1 of the 6 melts showed Bragg peaks at first, and ended amorphous only when cooled again, faster."]}, "run_times": ["r²SCAN+rVV10 relaxation, perturbation theory with a field and Allen–Feldman sums in our DFT code, 6 runs (99 atoms): 666 to 738 s each on 16 vCPUs (AMD EPYC)."]}